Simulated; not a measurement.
{"formula": "KPbCl3", "space_group": "Cmcm", "property": "band gap", "method": {"name": "HSE06, without phonons or spin–orbit coupling, but for the values that name the coupling", "program": "dft", "known_error": "In our tests on 56 compounds of Tl, Pb or Bi, HSE06 without spin–orbit coupling missed the measured gap by 0.5 eV on average, and was usually too wide."}, "notes": ["HSE06's band edges were sought on its k-mesh, at points where the ground state's bands lie at or near their edges, and where its own levels pointed to a narrower gap. So a place that symmetry doesn't fix is usually taken from those bands, and is only rough.", "The change that spin–orbit coupling makes to the gap is from HSE06 made self-consistent with it.", "If this is a halide perovskite, its gap with the coupling is far too narrow: in our tests by 0.5 eV with germanium, and in static cubic cells by 1.1 to 2.1 with tin and 1.5 with lead.", "Coordinates of k are in the reciprocal axes of the conventional cell."], "structure": {"cell": {"a": 4.179, "b": 13.52, "c": 10.459}, "sites": [["K", "4c", 0, 0.2496, 0.25], ["Pb", "4a", 0, 0, 0], ["Cl", "4c", 0, 0.9173, 0.25], ["Cl", "8f", 0, 0.3583, 0.561]], "relaxed_in": "r²SCAN+rVV10", "starting_structure": "a calculated one from the Open Quantum Materials Database"}, "values": {"band_gap_eV": 4.2, "gap_type": "indirect", "valence_top_at": "near k = (0.27, 0, 0)", "conduction_bottom_at": "zone-boundary point k = (0, 1, 0)", "least_direct_gap_eV": 4.33, "least_direct_gap_at": "zone-boundary point k = (0, 1, 0)", "band_gap_with_spin_orbit_eV": 3.48, "least_direct_gap_with_spin_orbit_eV": 3.6}, "ground_state": {"method": "r²SCAN+rVV10", "program": "dft", "energy_above_hull_meV_per_atom": 26, "band_gap_eV": 3.68, "band_gap_with_spin_orbit_eV": 2.95, "magnetic_order": "none"}, "run_times": {"this_property": ["HSE06 single point with band energies, 2 runs (10 atoms): 8 s (12 k-points, bands at 1 k-point) and 19 s (24 k-points, bands at 4 k-points) on 16 vCPUs (Intel Xeon).", "HSE06+SOC single point with band energies (10 atoms, 12 k-points, bands at 1 k-point): 36 s on 16 vCPUs (Intel Xeon).", "Together these used 17 vCPU-minutes."]}}